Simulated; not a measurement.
{"series": "recombinative desorption, as the reaction changes (crystal: Si; face: (001)-2×1; cover of the other sites: none; site: neighbouring atoms of two dimers in one row; site's atoms: Si and Ge)", "what_changes": "the reaction", "about": "These values are gathered from the members' own records, and the series may have further members that aren't given here. A pair of members is compared in the methods that have both. The methods disagree on it if two put it in opposite orders, each by more than any stated margin, and it's otherwise too close to tell if one is within that margin. Signs are counted likewise. A percentage is null where the mean size is within the margin. Agreement between methods doesn't show that they're right.", "quantities": [{"quantity": "the barrier from the lowest earlier minimum on the surface to the saddle, in eV", "methods_and_checks": ["Plane-wave PAW DFT on slabs in the DFT code, with no zero-point terms. A learned potential proposed the structures, r²SCAN+rVV10 converged them, and any other method is a single point on those. This sort of step missed our check against measurements. Against 6 measured barriers to the desorption of H₂ from Si, Ge and diamond, and of HCl and HBr from Ge, with zero-point terms added and the lowest of our mechanisms for each, r²SCAN+rVV10 was off by 0.33 eV on average (15% of their mean size), and too high in 4. On the same structures the error was 0.34 eV (15%) in HSE06-D3(BJ), 0.43 eV (19%) in rev-vdW-DF2, 0.49 eV (21%) in RPBE. Of 8 differences over 0.3 eV between those cases, r²SCAN+rVV10 had the right sign in 8, and was off by 0.63 eV (39%) on average. Most of the references rest on desorption peaks with an assumed prefactor, and are uncertain by about 15%. The largest misses, on diamond, are each for one mechanism. RPBE has no dispersion term, so can put a state that dispersion binds, as it does a large adsorbed molecule, far too high. The methods' agreement is therefore also counted without it."], "members": [{"member": "Br* + H* → HBr(g), at neighbouring atoms of two dimers in one row (Si–Br and Ge–H)", "note": "The path rises with no saddle."}, {"member": "CH₃* + H* → CH₄(g), at neighbouring atoms of two dimers in one row (Si–CH₃ and Ge–H)", "r²SCAN+rVV10": 2.59, "HSE06-D3(BJ)": 2.59, "rev-vdW-DF2": 2.18, "RPBE": 2.26}, {"member": "Cl* + H* → HCl(g), at neighbouring atoms of two dimers in one row (Si–Cl and Ge–H)", "note": "No path was found."}, {"member": "H* + Br* → HBr(g), at neighbouring atoms of two dimers in one row (Si–H and Ge–Br)", "note": "No path was found."}, {"member": "H* + Cl* → HCl(g), at neighbouring atoms of two dimers in one row (Si–H and Ge–Cl)", "note": "No saddle was found, and the barrier is unknown."}, {"member": "H* + H* → H₂(g), at neighbouring atoms of two dimers in one row (Si–H and Ge–H)", "r²SCAN+rVV10": 1.91, "HSE06-D3(BJ)": 1.92, "rev-vdW-DF2": 1.64, "RPBE": 1.69}], "agreement": {"margin": 0.03, "all methods but RPBE": {"on_each_member's_sign": {"agree": 2, "disagree": 0}, "on_each_pair's_order": {"agree": 1, "disagree": 0}}, "all methods": {"on_each_member's_sign": {"agree": 2, "disagree": 0}, "on_each_pair's_order": {"agree": 1, "disagree": 0}}, "HSE06-D3(BJ) against r²SCAN+rVV10": {"on_each_member's_sign": {"agree": 2, "disagree": 0}, "on_each_pair's_order": {"agree": 1, "disagree": 0}, "mean_difference": 0.005, "mean_absolute_difference_as_percent_of_the_mean_size": 0.2, "mean_absolute_difference_in_changes_between_members_as_percent_of_their_mean_size": 1.5}, "rev-vdW-DF2 against r²SCAN+rVV10": {"on_each_member's_sign": {"agree": 2, "disagree": 0}, "on_each_pair's_order": {"agree": 1, "disagree": 0}, "mean_difference": -0.34, "mean_absolute_difference_as_percent_of_the_mean_size": 15.1, "mean_absolute_difference_in_changes_between_members_as_percent_of_their_mean_size": 20.6}, "RPBE against r²SCAN+rVV10": {"on_each_member's_sign": {"agree": 2, "disagree": 0}, "on_each_pair's_order": {"agree": 1, "disagree": 0}, "mean_difference": -0.275, "mean_absolute_difference_as_percent_of_the_mean_size": 12.2, "mean_absolute_difference_in_changes_between_members_as_percent_of_their_mean_size": 16.2}}}, {"quantity": "the largest rise on the whole way from the reactants to the products, any desorption included, in eV", "methods_and_checks": ["Plane-wave PAW DFT on slabs in the DFT code, with no zero-point terms. A learned potential proposed the structures, r²SCAN+rVV10 converged them, and any other method is a single point on those. This sort of step missed our check against measurements. Against 6 measured barriers to the desorption of H₂ from Si, Ge and diamond, and of HCl and HBr from Ge, with zero-point terms added and the lowest of our mechanisms for each, r²SCAN+rVV10 was off by 0.33 eV on average (15% of their mean size), and too high in 4. On the same structures the error was 0.34 eV (15%) in HSE06-D3(BJ), 0.43 eV (19%) in rev-vdW-DF2, 0.49 eV (21%) in RPBE. Of 8 differences over 0.3 eV between those cases, r²SCAN+rVV10 had the right sign in 8, and was off by 0.63 eV (39%) on average. Most of the references rest on desorption peaks with an assumed prefactor, and are uncertain by about 15%. The largest misses, on diamond, are each for one mechanism. RPBE has no dispersion term, so can put a state that dispersion binds, as it does a large adsorbed molecule, far too high. The methods' agreement is therefore also counted without it."], "members": [{"member": "Br* + H* → HBr(g), at neighbouring atoms of two dimers in one row (Si–Br and Ge–H)", "note": "No saddle was found. Its own record lists a doubt.", "r²SCAN+rVV10": 2.42, "HSE06-D3(BJ)": 2.36, "rev-vdW-DF2": 1.92, "RPBE": 1.55}, {"member": "CH₃* + H* → CH₄(g), at neighbouring atoms of two dimers in one row (Si–CH₃ and Ge–H)", "r²SCAN+rVV10": 2.59, "HSE06-D3(BJ)": 2.59, "rev-vdW-DF2": 2.18, "RPBE": 2.26}, {"member": "Cl* + H* → HCl(g), at neighbouring atoms of two dimers in one row (Si–Cl and Ge–H)", "note": "No path was found."}, {"member": "H* + Br* → HBr(g), at neighbouring atoms of two dimers in one row (Si–H and Ge–Br)", "note": "No path was found."}, {"member": "H* + Cl* → HCl(g), at neighbouring atoms of two dimers in one row (Si–H and Ge–Cl)", "note": "No saddle was found, and the barrier is unknown."}, {"member": "H* + H* → H₂(g), at neighbouring atoms of two dimers in one row (Si–H and Ge–H)", "r²SCAN+rVV10": 1.91, "HSE06-D3(BJ)": 1.92, "rev-vdW-DF2": 1.64, "RPBE": 1.69}], "agreement": {"margin": 0.03, "all methods but RPBE": {"on_each_member's_sign": {"agree": 3, "disagree": 0}, "on_each_pair's_order": {"agree": 3, "disagree": 0}}, "all methods": {"on_each_member's_sign": {"agree": 3, "disagree": 0}, "on_each_pair's_order": {"agree": 2, "disagree": 1}}, "HSE06-D3(BJ) against r²SCAN+rVV10": {"on_each_member's_sign": {"agree": 3, "disagree": 0}, "on_each_pair's_order": {"agree": 3, "disagree": 0}, "mean_difference": -0.0167, "mean_absolute_difference_as_percent_of_the_mean_size": 1.0, "mean_absolute_difference_in_changes_between_members_as_percent_of_their_mean_size": 10.3}, "rev-vdW-DF2 against r²SCAN+rVV10": {"on_each_member's_sign": {"agree": 3, "disagree": 0}, "on_each_pair's_order": {"agree": 3, "disagree": 0}, "mean_difference": -0.393, "mean_absolute_difference_as_percent_of_the_mean_size": 17.1, "mean_absolute_difference_in_changes_between_members_as_percent_of_their_mean_size": 33.8}, "RPBE against r²SCAN+rVV10": {"on_each_member's_sign": {"agree": 3, "disagree": 0}, "on_each_pair's_order": {"agree": 2, "disagree": 1}, "mean_difference": -0.473, "mean_absolute_difference_as_percent_of_the_mean_size": 20.5, "mean_absolute_difference_in_changes_between_members_as_percent_of_their_mean_size": 95.6}}}, {"quantity": "the reaction energy, in eV", "methods_and_checks": ["Plane-wave PAW DFT on slabs in the DFT code, with no zero-point terms. A learned potential proposed the structures, r²SCAN+rVV10 converged them, and any other method is a single point on those. This sort of step missed our check against measurements. Against 6 measured barriers to the desorption of H₂ from Si, Ge and diamond, and of HCl and HBr from Ge, with zero-point terms added and the lowest of our mechanisms for each, r²SCAN+rVV10 was off by 0.33 eV on average (15% of their mean size), and too high in 4. On the same structures the error was 0.34 eV (15%) in HSE06-D3(BJ), 0.43 eV (19%) in rev-vdW-DF2, 0.49 eV (21%) in RPBE. Of 8 differences over 0.3 eV between those cases, r²SCAN+rVV10 had the right sign in 8, and was off by 0.63 eV (39%) on average. Most of the references rest on desorption peaks with an assumed prefactor, and are uncertain by about 15%. The largest misses, on diamond, are each for one mechanism. RPBE has no dispersion term, so can put a state that dispersion binds, as it does a large adsorbed molecule, far too high. The methods' agreement is therefore also counted without it."], "members": [{"member": "Br* + H* → HBr(g), at neighbouring atoms of two dimers in one row (Si–Br and Ge–H)", "note": "Its own record lists a doubt.", "r²SCAN+rVV10": 2.42, "HSE06-D3(BJ)": 2.36, "rev-vdW-DF2": 1.92, "RPBE": 1.55}, {"member": "CH₃* + H* → CH₄(g), at neighbouring atoms of two dimers in one row (Si–CH₃ and Ge–H)", "r²SCAN+rVV10": 1.32, "HSE06-D3(BJ)": 1.23, "rev-vdW-DF2": 0.84, "RPBE": 0.49}, {"member": "Cl* + H* → HCl(g), at neighbouring atoms of two dimers in one row (Si–Cl and Ge–H)", "r²SCAN+rVV10": 2.35, "HSE06-D3(BJ)": 2.24, "rev-vdW-DF2": 1.85, "RPBE": 1.51}, {"member": "H* + Br* → HBr(g), at neighbouring atoms of two dimers in one row (Si–H and Ge–Br)", "note": "Its own record lists a doubt.", "r²SCAN+rVV10": 2.35, "HSE06-D3(BJ)": 2.28, "rev-vdW-DF2": 1.88, "RPBE": 1.54}, {"member": "H* + Cl* → HCl(g), at neighbouring atoms of two dimers in one row (Si–H and Ge–Cl)", "note": "Its own record lists a doubt.", "r²SCAN+rVV10": 2.15, "HSE06-D3(BJ)": 2.04, "rev-vdW-DF2": 1.68, "RPBE": 1.37}, {"member": "H* + H* → H₂(g), at neighbouring atoms of two dimers in one row (Si–H and Ge–H)", "r²SCAN+rVV10": 1.52, "HSE06-D3(BJ)": 1.43, "rev-vdW-DF2": 1.0, "RPBE": 0.86}], "agreement": {"margin": 0.03, "all methods but RPBE": {"on_each_member's_sign": {"agree": 6, "disagree": 0}, "on_each_pair's_order": {"agree": 14, "disagree": 0, "too_close_to_tell": 1}}, "all methods": {"on_each_member's_sign": {"agree": 6, "disagree": 0}, "on_each_pair's_order": {"agree": 13, "disagree": 0, "too_close_to_tell": 2}}, "HSE06-D3(BJ) against r²SCAN+rVV10": {"on_each_member's_sign": {"agree": 6, "disagree": 0}, "on_each_pair's_order": {"agree": 14, "disagree": 0, "too_close_to_tell": 1}, "mean_difference": -0.0883, "mean_absolute_difference_as_percent_of_the_mean_size": 4.4, "mean_absolute_difference_in_changes_between_members_as_percent_of_their_mean_size": 4.5}, "rev-vdW-DF2 against r²SCAN+rVV10": {"on_each_member's_sign": {"agree": 6, "disagree": 0}, "on_each_pair's_order": {"agree": 14, "disagree": 0, "too_close_to_tell": 1}, "mean_difference": -0.49, "mean_absolute_difference_as_percent_of_the_mean_size": 24.3, "mean_absolute_difference_in_changes_between_members_as_percent_of_their_mean_size": 4.4}, "RPBE against r²SCAN+rVV10": {"on_each_member's_sign": {"agree": 6, "disagree": 0}, "on_each_pair's_order": {"agree": 13, "disagree": 0, "too_close_to_tell": 2}, "mean_difference": -0.798, "mean_absolute_difference_as_percent_of_the_mean_size": 39.6, "mean_absolute_difference_in_changes_between_members_as_percent_of_their_mean_size": 15.3}}}]}